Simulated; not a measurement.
{"formula": "SnS", "space_group": "Cmcm", "property": "orbital make-up of the electronic states", "method": {"name": "r²SCAN+rVV10, with Löwdin's projections of the states", "program": "our DFT code", "known_error": "In our tests on 61 crystals, our DFT code and VASP agreed within 0.05 eV on a centre and 1 point on a share nine times in ten, but another choice of orbitals often changes a share by 10 to 60% of itself, and typically moves a centre by 0.1 eV, or by 0.3 for an early metal's d and 0.7 for a metal's p."}, "notes": ["Our DFT code projects the states on free atoms' orbitals, made orthogonal by Löwdin's method, and our own script averages over energy, so counts and shares are approximate.", "A shell's centre is the mean energy of the middle 80% of its filled states, over all its element's atoms, and its marks are the means around their 10% and 90% points. Its count includes its share of the bonds, so a formally empty shell has one too.", "Energies are from the valence-band top, and states are counted down to −17 eV. A shell may have gaps between its marks, so its centre is a mean and needn't be a level. Weight in a distant band can pull a mark far out, and the centre too.", "The shares of the highest filled and the lowest empty state are means over any states that are degenerate with them. Those within 0.3 eV can differ, since a flatter band nearby can outweigh that state.", "The rest of the states lies in shells that aren't named, such as most elements' outer s, or in no orbital, as between the atoms.", "These states are calculated without spin–orbit coupling, which would split Sn 5p.", "The remaining notes are on the crystal's structure and ground state.", "A real form can lie above another if it is made at high pressure or temperature. DFT can also misrank two forms, as r²SCAN puts rutile above anatase, and hcp Co above bcc."], "caution": "The crystal's structure or ground state is in some doubt; see the notes after the results.", "values": {"filled_shells": {"Sn 5s": {"electrons_per_atom": 1.8, "centre_eV": -5.98, "lower_mark_eV": -9.8, "upper_mark_eV": -1.2}, "Sn 5p": {"electrons_per_atom": 1.7, "centre_eV": null, "lower_mark_eV": null, "upper_mark_eV": -1.5}, "S 3p": {"electrons_per_atom": 4.6, "centre_eV": -3.47, "lower_mark_eV": -6.9, "upper_mark_eV": -1.3}}, "shares_within_0.3_eV_of_the_valence_band_top_percent": {"S 3p": 43, "Sn 5s": 42, "Sn 5p": 12, "the rest": 3}, "shares_within_0.3_eV_of_the_conduction_band_bottom_percent": {"Sn 5p": 61, "Sn 5s": 20, "S 3p": 12, "the rest": 7}, "shares_of_the_highest_filled_state_percent": {"Sn 5s": 46, "S 3p": 45, "Sn 5p": 7, "the rest": 1}, "shares_of_the_lowest_empty_state_percent": {"Sn 5p": 62, "Sn 5s": 20, "S 3p": 10, "the rest": 7}}, "structure": {"cell": {"a": 4.062, "b": 11.566, "c": 4.063}, "sites": [["Sn", "4c", 0, 0.1251, 0.25], ["S", "4c", 0, 0.3476, 0.25]], "relaxed_in": "r²SCAN+rVV10", "starting_structure": "a measured one from the Crystallography Open Database"}, "ground_state": {"method": "r²SCAN+rVV10", "program": "our DFT code", "energy_above_hull_meV_per_atom": 23, "magnetic_order": "none"}, "notes_on_the_results": {"notes": ["Part of Sn 5p lies far down, among the s bands, which pull its lower mark down to −13.5 eV, and can pull its centre too, which comes out at −4.91 eV, so neither is given as a value.", "The remaining notes are on the crystal's structure and ground state.", "The crystal lies 23 meV per atom above another structure of this formula, a measured one (COD 8104281) in space group Pnma.", "In r²SCAN+rVV10, a gap as narrow as this crystal's is often half the real one, or less."]}, "run_times": {"this_property": ["Our DFT code, r²SCAN+rVV10 single point with density of states (4 atoms, 448 k-points, 3,150-point k-mesh for the density of states): 7 s on 16 vCPUs (AMD EPYC)."]}}